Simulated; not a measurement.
{"formula": "PbS", "space_group": "Pnma", "property": "one free layer's structure and bands, and the energy to peel it off the crystal", "method": {"name": "r²SCAN+rVV10, with HSE06 for the gap that is marked so", "program": "dft", "known_error": "In our tests its exfoliation energies lay within the wide scatter of measurements for three crystals and 35% under the one measurement for a fourth, the gaps of 11 monolayers were on average a fifth narrower than tunnelling spectra give on a substrate (which itself narrows them), and the ionisation energies of three dichalcogenides were within 0.15 eV of the usual values on a substrate, so that with the narrow gaps their affinities came out 0.4 to 0.6 eV too large, while wide-gap BN's ionisation energy was 1.5 eV too small. Those tests were all without HSE06."}, "notes": ["X lies along the layer's a, and Y along its b.", "The layer's other figures leave out spin–orbit coupling.", "The layer was relaxed with about 14 Å of vacuum between its images, keeping its symmetry, and wasn't tested for distortions or unstable vibrations. Its cell is converged to about 0.3% by its stress, with any steps made between relaxations in fixed cells.", "The space group and the ground state are the bulk crystal's, as are the sizes of the errors in the later notes, though their warnings about the method hold for the layer too.", "The remaining notes are on the crystal's structure and ground state.", "Without spin–orbit coupling, the gap in r²SCAN+rVV10 of a compound of Pb, Bi or Po can be far wider than the real one, as it is in PbTe and Bi₂Te₃.", "With spin–orbit coupling a gap in r²SCAN+rVV10 is usually too narrow, so it needn't be nearer the real one than the gap without."], "caution": "Some of these results are doubtful; see the notes after them.", "structure": {"free_layer": {"layer_group_in_its_standard_setting": "pm2_1n", "cell": {"a": 4.192, "b": 4.196, "gamma": 90.0}, "columns": ["element", "x", "y", "height_Å"], "atoms": [["Pb", 0.0, 0.0039, -1.437], ["Pb", 0.5, 0.5039, 1.437], ["S", 0.5, 0.4961, -1.22], ["S", 0.0, 0.9961, 1.22]], "relaxed_in": "r²SCAN+rVV10"}, "bulk_crystal": {"cell": {"a": 11.773, "b": 4.202, "c": 4.236}, "sites": [["Pb", "4c", 0.1253, 0.25, 0.1369], ["S", "4c", 0.3566, 0.25, 0.0792]], "relaxed_in": "r²SCAN+rVV10", "starting_structure": "a calculated one from the Materials Project"}}, "values": {"exfoliation_energy_meV_per_Å2": 29.6, "exfoliation_energy_meV_per_atom": 132, "layer_band_gap_eV": 2.08, "layer_gap_is_direct": null, "layer_least_direct_gap_eV": 2.09, "layer_least_direct_gap_at": "a point 0.8 of the way from Γ to Y", "layer_band_gap_hse06_eV": 2.36, "layer_band_gap_with_spin_orbit_eV": 1.6, "layer_ionisation_energy_eV": 4.61, "layer_electron_affinity_eV": 2.53, "layer_magnetic_order": "none", "layer_thickness_between_outermost_nuclei_Å": 2.87, "layer_strain_when_freed_percent": {"least": -1.0, "greatest": -0.2}, "layer_spacing_in_the_crystal_Å": 5.89, "shortest_contact_between_layers_Å": 3.38}, "ground_state": {"method": "r²SCAN+rVV10", "program": "dft", "energy_above_hull_meV_per_atom": 14, "magnetic_order": "none"}, "notes_on_the_results": {"notes": ["The layer's gap comes out indirect, with its valence top at a point 0.8 of the way from Γ to Y and its conduction bottom at a point 0.8 of the way from Γ to X, but by under 0.1 eV, too little for the method to settle.", "In HSE06, by the DFT code, at the same positions and without spin–orbit coupling, the layer's gap is 2.36 eV, direct or nearly so. The crystal's gap in HSE06 is 1.69 eV.", "In the DFT code's r²SCAN+rVV10, the layer's gap is 1.60 eV with spin–orbit coupling and 2.08 eV without.", "The shortest contact between the crystal's layers is Pb–S, which may be partly a chemical bond, unlike those in the van der Waals crystals of our tests.", "The remaining notes are on the crystal's structure and ground state.", "Started from a learned potential's guess instead, DFT relaxes the crystal into another form, with space group Fm-3m and 26.22 Å³ per atom, which is 14 meV per atom lower.", "The crystal lies 14 meV per atom above another structure of this formula, a measured one (COD 9013402) in space group Fm-3m."]}, "run_times": {"this_property": ["r²SCAN+rVV10 single point, 8 runs: from 7 s to 16 s (both of those: 8 atoms, 108 k-points) on 4 vCPUs (AMD EPYC), summing to 83 s.", "r²SCAN+rVV10 relaxation in a fixed cell, 4 runs (4 atoms, 36 k-points, cell with vacuum): from 20 s (3 steps) to 42 s (5 steps) on 4 vCPUs (AMD EPYC), summing to 2.0 min.", "r²SCAN+rVV10 single point with band energies, 12 runs (4 atoms, cell with vacuum): from 8 s (32 k-points, bands at 20 k-points) to 17 s (32 k-points, bands at 70 k-points) on 4 vCPUs (AMD EPYC), summing to 2.2 min.", "HSE06 single point with band energies, 2 runs (bands at 9 k-points): 1.7 min (4 atoms, 36 k-points) and 2.1 min (8 atoms, 96 k-points) on 16 vCPUs (AMD EPYC).", "r²SCAN+rVV10+SOC single point with band energies, 2 runs (4 atoms, 24 k-points, cell with vacuum): 18 s (with a search for the band edges) and 21 s (bands at 17 k-points) on 16 vCPUs (AMD EPYC).", "Together these used 93 vCPU-minutes."]}}